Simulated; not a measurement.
{"formula": "Ca2FeNb2O8", "space_group": "C2/c", "property": "magnetic ground state among collinear orders", "method": {"name": "r²SCAN+U (U = 2.5 eV on Fe)", "program": "dft", "known_error": "On oxides and halides with a U in our tests, it told rightly whether a magnet has a net moment or is an antiferromagnet in 158 of 184, missed measured ordered moments by 0.3 μB on average, and gave an order to 10 of 11 that really have none. Its competing phases and elements may have used any of our builds. Put on one zero, their energies agreed within 0.13 meV per atom in nine of ten, but about one magnetic run in fifty ended in another state."}, "notes": ["The moments are spins alone, and a site's is that within a sphere whose radius is about 0.4 of its atom's shortest bond.", "A label such as O1 counts that element's sites, in the structure's order.", "In our tests on oxides, the gap in r²SCAN with a U missed measured ones by 0.5 eV on average, and was about as often too wide as too narrow."], "caution": "Some of these results are doubtful; see the notes after them.", "values": {"magnetic_order": "ferromagnetic", "kind_of_order_is_decided_in_this_method": false, "net_moment_μB_per_formula_unit": 4.0, "magnetisation_T": 0.29, "site_moments_μB": {"Fe": 3.43, "O1": 0.04}, "list_of_orders": [{"order": "spins opposed in none of the Fe–Fe pairs at 3.26 Å, all at 5.27 Å and half at 9.80 Å", "energy_meV_per_magnetic_atom": -0.2}, {"order": "spins opposed in none of the Fe–Fe pairs at 3.26 Å, none at 5.27 Å and all at 9.80 Å", "energy_meV_per_magnetic_atom": 0.0}, {"order": "parallel spins", "energy_meV_per_magnetic_atom": 0}, {"order": "spins opposed in half of the Fe–Fe pairs at 3.26 Å, half at 5.27 Å and all at 9.80 Å", "energy_meV_per_magnetic_atom": 0.9}, {"order": "spins opposed in all of the Fe–Fe pairs at 3.26 Å, all at 5.27 Å and all at 9.80 Å", "energy_meV_per_magnetic_atom": 1.8}]}, "structure": {"cell": {"a": 18.822, "b": 6.332, "c": 5.418, "beta": 91.99}, "sites": [["Ca", "8f", 0.2084, 0.1817, 0.2434], ["Fe", "4e", 0, 0.1428, 0.25], ["Nb", "8f", 0.1121, 0.3489, 0.751], ["O", "8f", 0.057, 0.1509, 0.5763], ["O", "8f", 0.0712, 0.377, 0.083], ["O", "8f", 0.1839, 0.4419, 0.504], ["O", "8f", 0.184, 0.1501, 0.8394]], "relaxed_in": "r²SCAN+U (U = 2.5 eV on Fe)", "starting_structure": "a calculated one from the Materials Project"}, "ground_state": {"method": "r²SCAN+U", "program": "dft", "energy_above_hull_meV_per_atom": 89}, "notes_on_the_results": {"notes": ["By their coarse meshes of k-points, the list's energies can be several meV off.", "The lowest calculated mixture of competing phases rests on the fitted energy of Fe, with which that metal's compounds are usually off by 0.1 eV for each of its atoms, and seldom by over 0.3. Alloys and other metal-rich compounds of Fe are left out in r²SCAN+U, and one of them might lower the mixture.", "The magnetic order is undecided, since the lowest states are too close to rank with confidence. One of them has opposed spins and no net moment, and the values are for another.", "No state is clearly lower than this one, of those found from ten collinear starts. The list's distances and energies, per Fe, are from rougher runs with fewer k-points, on the structure relaxed from parallel spins. With the full k-points, and relaxed only where that promised a gain, the best other state lies 0.2 meV per Fe lower. That is so slight that parallel spins are shown by convention. The gap depends on the order: in r²SCAN+U and on the same k-points, another state, with opposed spins and no net moment, has a gap that is 0.08 eV wider. The list leaves out further states, from +0.9 up.", "The electrons with a U may settle in several states, and this is the lowest that a search found in this cell."]}}